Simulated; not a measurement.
{"formula": "NbMn2", "space_group": "P6_3/mmc", "property": "dilute substitutional solute", "of": {"solute": "Cu"}, "method": {"name": "r²SCAN supercell, relaxed in a fixed cell and corrected for its strain", "program": "dft", "known_error": "In pure non-magnetic metals, plain r²SCAN missed 22 measured heats of solution by 0.13 eV on average and up to 0.5, 32 changes of volume by 0.6 Å³ and up to 3.8, with transition metals' the worst, and 18 bindings with a vacancy by 0.07 eV and up to 0.2, and all three heats at saturation were 0.3 to 0.7 eV too high; no compound was checked; no magnet was checked in this functional."}, "notes": ["One atom of Cu took the place of one of Mn or Nb in an antiferromagnetic supercell of 48 atoms that repeats every 9.5 Å, and the atoms were relaxed in the fixed cell. Each of four unlike sites was calculated.", "An element's sites are numbered in the order in which the structure lists them.", "The remaining notes are on the crystal's structure and ground state.", "A non-collinear magnetic order, of which none was calculated, may be lower.", "r²SCAN can give a metal moments that are too large, or that the real one lacks, and can choose the wrong order."], "caution": "The crystal's structure or ground state is in some doubt; see the notes after the results.", "values": {"replaces": "Mn", "site": ["Mn", "6h", 0.8282, 0.6564, 0.25], "heat_of_solution_from_its_element_eV": 0.18, "chemical_potential_of_the_replaced_atom_for_that_heat_from_its_element_eV": -0.08, "heat_of_solution_at_saturation_eV": 0.37, "change_of_volume_Å3_per_solute_atom": -1.6}, "structure": {"cell": {"a": 5.028, "c": 8.046}, "sites": [["Nb", "4f", "1/3", "2/3", 0.069], ["Mn", "2a", 0, 0, 0], ["Mn", "6h", 0.8282, 0.6564, 0.25]], "relaxed_in": "r²SCAN", "starting_structure": "a calculated one from the Materials Project"}, "ground_state": {"method": "r²SCAN", "program": "dft", "energy_above_hull_meV_per_atom": 0, "magnetic_order": "antiferromagnetic"}, "notes_on_the_results": {"notes": ["Its heat of solution on Mn2 is 0.18 eV, counted from fcc Cu (space group Fm-3m). That is for the growth of the host that favours the solute most, with a chemical potential, counted from the element at 0 K, of −0.08 eV for Mn, in equilibrium with elemental Nb. The heat would be 0.24 eV on Mn2, 0.52 eV on Mn1 and 1.07 eV on Nb, in the growth that favours each. So those differences needn't be site preferences. The Cu prefers the site of Mn2 to that of Nb by 1.06 eV where the host is grown poorest in Mn, and the site of Mn2 to that of Nb by 0.81 eV where it is poorest in Nb. At saturation the heat on Mn2 is 0.37 eV, with chemical potentials, counted from the elements at 0 K, of −0.19 eV for Cu and −0.08 eV for Mn, in equilibrium with elemental Nb and solid Mn₂Cu from our own calculations. That heat depends on how stable solid Mn₂Cu really is, for which only a predicted structure was used. The higher the heat at saturation, the less dissolves.", "With the Cu on Mn2, relaxing moves the nearest atoms: 6 Mn by under 0.01 Å on average; 2 Nb by 0.02 Å outwards. The Cu ends 0.03 Å off the site, and as nearest neighbours has 6 Mn at 2.44 to 2.56 Å and 6 Nb at 2.87 to 2.92 Å. By the cell's stress and the host's bulk modulus, each atom of Cu would shrink the crystal by 1.6 Å³, or 11% of a mean atom's volume. The Cu itself has next to no moment. The cell has a net moment of 3.34 μB.", "On Mn2 the Cu would change the volume by −0.6 Å³, has next to no moment, and has 6 Mn at 2.45 to 2.56 Å and 6 Nb at 2.93 Å. On Mn1 it would change the volume by −0.4 Å³, has a moment of 0.18 μB, and has 6 Mn at 2.52 Å and 6 Nb at 2.92 to 2.98 Å. On Nb it would change the volume by −4.2 Å³, has next to no moment, and has 12 Mn at 2.83 to 3.00 Å and 4 Nb at 2.92 to 3.10 Å.", "No site between the atoms was calculated. Each cell was relaxed again after the Cu had been pushed 0.3 Å off its place, so that no symmetry could hold it. That gained no more than 0.02 eV. A lower form may still have been missed. Zero-point motion and the entropy of vibrations are left out.", "The remaining notes are on the crystal's structure and ground state.", "In its magnetic order, a distortion strains the crystal by up to 1.3% and shifts atoms by up to 0.08 Å, which is averaged out in the structure that is given."]}, "run_times": {"this_property": ["Choice of a supercell: 2 s on 16 vCPUs (AMD EPYC).", "r²SCAN single point, 15 runs (spin-polarised): from 41 s (48 atoms, 3×3×3 k-mesh) to 5.4 min (48 atoms, 6×6×6 k-mesh) on 16 vCPUs (AMD EPYC), summing to 28 min.", "r²SCAN relaxation in a fixed cell, 12 runs (48 atoms, 3×3×3 k-mesh, spin-polarised): from 45 s (4 steps) to 3.1 min (5 steps) on 16 vCPUs (AMD EPYC), summing to 22 min.", "Together these used 13 vCPU-hours.", "Its runs, timed or not, include those on the perfect crystal, but not any shared ones behind its elements' energies and its competing phases."]}}